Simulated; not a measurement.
{"step": "Al(CH3)* → Al* + CH3*", "covered_by": "C*, 11 in the cell, or 9.5 a nm²", "face": "Al₃Sc(111)", "about": "Part of a network of reactions for the thermal atomic layer deposition of Al3Sc on itself. The slab was cut from the crystal at rev-vdW-DF2's lattice (a = 4.094 Å), and is 7.3 Å thick, with its lowest 50% of atoms held and Al and Sc outermost. In rev-vdW-DF2 it had the lowest surface energy of 9 endings of 5 low-index faces that aren't polar, each in its smallest cell, at chemical potentials midway between those of the film's equilibria with its two neighbouring solids. In rev-vdW-DF2's tests of this slab with Cl, CO and an adatom, a finer k-mesh than the energies' moved an energy of adsorption by up to 0.03 eV (2.3%), a wider cell (where the site was the same) by 0.04 eV (2.8%), and more held layers by 0.11 eV (7.6%), where the percentages are of those energies' mean size.", "method": "Plane-wave PAW DFT in our DFT code. rev-vdW-DF2 made the structures and vibrations, from starts that learned potentials proposed, and r²SCAN+rVV10, optB88-vdW and RPBE are single points on those structures. optB88-vdW is close kin to rev-vdW-DF2, so their agreement shows little. RPBE has no dispersion, so it binds large fragments too weakly, to the slab and to each other. A star marks what is adsorbed. Energies are electronic, with no zero-point energy unless they say so. PET-MAD ran with D3 dispersion. The slab is Al48Sc16, with its lowest 32 atoms held, in a cell of 1.16 nm² by 25 Å, with a dipole correction. Its k-mesh is 2×2 shifted for structures and 3×3 shifted for energies, which are extrapolated from a Gaussian smearing of 0.2 eV. Each energy had a search for lower electronic states. rev-vdW-DF2's also tested for a magnet, and the other methods have spin only where it found one. In a bond or a structure the slab's atoms are marked (s) and the layer's (l), and z is from the slab's highest atom under the layer alone. Atoms count as bonded within 1.22 times the sum of their covalent radii plus 0.1 Å, and hollows of different stacking aren't told apart. Wavenumbers are with the slab held still, so by the reduced mass the stretch of a bond to one of its atoms is too low, by up to about half where that atom is much the lighter. The layer is held still too, so the stretch of a heavy atom's bond to one of its light atoms can be several times too low. The layer's copies are spectators, and whatever the equation names is added to them. Every structure has that same count, which stay whole on the slab but are arranged anew, and its energy is taken against the layer alone, as its own search arranged it, which needn't be the lowest way. What is added can squeeze the spectators into the rest of a small cell, which can cost more than on a wide face at this coverage. Only a metal atom that is added, bare or in a complex, may bond to spectators, and not if one of its ligands is their like. Any other bond to one counts as another species, and so as another step. Whether such a layer would form, or last at a process's temperature, isn't tested here. Each reactant and product is at its lowest found, in a cell of its own with the whole layer.", "the_layer_alone_in_rev-vdW-DF2": {"copies_by_their_bonds": {"C to 4 Al and 2 Sc": 5, "C to 3 Al and 1 Sc": 3, "C to 3 Al and 2 Sc": 2, "C to 3 Al and 3 Sc": 1}, "copies_under_a_slab_atom": 4, "it_rebuilds_the_face": "It moves atoms of the slab by up to about 1.6 Å."}, "search": "The learned potential PET-MAD began 18 scans and 40 guesses with the bonds half made, tried tops in 64 further arrangements of the spectators, and refined the lowest. Another search began from a low pose of Al(CH3)* that DFT had relaxed, and DFT also tried pulling that apart. DFT tried only the lowest few paths, and a lower one may exist. Moves between sites, of the spectators too, are taken to be faster than the step.", "known_errors": ["Against 15 barriers of small molecules on Ru, Rh, Ir and NiAl, derived from measurements (three are those of functionals that match molecular beams, one of them RPBE), the mean absolute error was 0.41 eV (46% of the mean size) in rev-vdW-DF2, 0.50 (55%) in r²SCAN+rVV10, 0.35 (39%) in optB88-vdW and 0.16 (18%) in RPBE. On average rev-vdW-DF2 put the 7 from the gas 0.56 eV (77%) too low, the 5 splittings on the surface 0.29 eV (31%) too low and the 3 recombinations 0.28 eV (22%) too high. In rev-vdW-DF2, 29 differences between them of over 0.2 eV (0.87 on average) were 58% off, and 86% had the right sign. So rev-vdW-DF2 missed our pass mark (0.2 eV and 25%, with differences under 50% off and 85% right in sign). RPBE met it. Trends between faces are barely tested. No measured case had a halogen, a precursor or a large ligand, or was on Mo or a silicide.", "In all 26 whole reactions that were checked against tabulated enthalpies (of metal halides, carbonyls and RuO₄), all four methods put the way from the gaseous precursor to the film too far uphill, by a mean 1.6 to 1.9 eV a molecule (47% to 57% of the mean size). Their spread doesn't show this error, and how it's shared among the steps is unknown.", "That check is of clean faces. Among spectators only two values were checked, water's binding among O on Ru and CO's barrier to burning among O on Rh (with 0.44 of a layer, against the measured 0.5), and the mean absolute error was 0.18 eV (20% of the mean size) in rev-vdW-DF2, 0.33 (37%) in r²SCAN+rVV10, 0.18 (21%) in optB88-vdW and 0.27 (30%) in RPBE. These are too few for a pass.", "A lower arrangement may exist. A fragment that is no step's reactant has seldom had such a start.", "Of 161 random states and tops on covered faces, a search twice as long from another seed found one lower by over 0.1 eV for 29 (18%), by 1.12 eV at most, and only a higher one for 25. It found one for 1 of the 2 that had none.", "In 14 random cases with no spin in the narrower cells, VASP's r²SCAN+rVV10 gave the saddles' heights over their two ends within 0.008 eV of this program's on average (1.0% of their mean size), and 0.04 eV at worst."], "outcome": "The top is a saddle that was converged on DFT's forces, with a negative curvature along its mode. DFT relaxations from its two sides gave the structures before and after it. Those could stop at 0.05 eV/Å, so either may be a shelf and no true minimum.", "top_above_the_reactants_eV": {"covered": {"rev-vdW-DF2": 0.81, "r²SCAN+rVV10": 0.77, "optB88-vdW": 0.88, "RPBE": 0.76, "range": "0.12 eV, 15% of their mean size (0.11 eV without RPBE)"}, "clean": {"rev-vdW-DF2": 1.21, "r²SCAN+rVV10": 1.36, "RPBE": 1.39}}, "top_above_the_products_eV": {"covered": {"r²SCAN+rVV10": -0.32, "optB88-vdW": -0.33, "RPBE": -0.42}, "clean": {"rev-vdW-DF2": 0.94, "r²SCAN+rVV10": 1.08, "optB88-vdW": 0.91, "RPBE": 0.86}}, "reaction_energy_eV": {"covered": {"r²SCAN+rVV10": 1.1, "optB88-vdW": 1.21, "RPBE": 1.18, "signs": "agree"}, "clean": {"rev-vdW-DF2": 0.27, "r²SCAN+rVV10": 0.29, "optB88-vdW": 0.29, "RPBE": 0.53}}, "rise_of_the_top_from_the_clean_face_eV": {"rev-vdW-DF2": -1.25, "r²SCAN+rVV10": -1.31, "optB88-vdW": -1.2, "RPBE": -1.23, "range": "0.11 eV, 9% of their mean size (0.11 eV without RPBE)", "signs": "agree"}, "rates": {"about": "By transition-state theory, at kT/h over the highest in free energy of the top and the two sides, with no tunnelling, diffusion or count of equivalent paths. Where two fragments meet, a constant is per site, and is to be multiplied by both coverages. The adsorbate's atoms vibrate harmonically on a rigid slab, with imaginary modes and those under 50 cm⁻¹ raised to that, which understates the entropy of what is loosely bound. They leave out the layer's own vibrations and the entropy of its arrangements.", "°C": [200, 300, 400], "forward": {"rev-vdW-DF2_zero_point_change_to_the_top_eV": -0.03, "rev-vdW-DF2_prefactor_over_the_top_at_300_°C_per_s": "4.9e+11", "log10_rate_constant_per_s": {"rev-vdW-DF2": [0.3, 2.5, 4.1], "r²SCAN+rVV10": [1.3, 3.3, 4.8], "optB88-vdW": [0.1, 2.4, 4.0], "RPBE": [0.4, 2.6, 4.2], "range": [1.2, 0.9, 0.8], "range_without_RPBE": [1.2, 0.9, 0.8]}}, "backward": "In every method its free energy only falls, so it's at the theory's ceiling of kT/h, about 1e13 per s."}, "in_rev-vdW-DF2": {"apart": {"Al(CH3)*": "Al to 2 Al; Al to a spectator's C (×2)", "Al*": "Al to 3 Al and 1 Sc", "CH3*": "C to 1 Al and 1 Sc"}, "along_the_path": {"before": {"eV_against_the_top_on_the_structures_mesh": -0.43, "parting_Al1–C2_Å": 1.97, "bonded": "Al to 3 Al and 2 Sc; Al to a spectator's C (×2)"}, "top": {"eV_against_the_top_on_the_structures_mesh": 0.0, "parting_Al1–C2_Å": 2.55, "bonded": "Al to 3 Al and 2 Sc; C to 1 Al; Al to a spectator's C (×2)"}, "after": {"eV_against_the_top_on_the_structures_mesh": -0.16, "parting_Al1–C2_Å": 3.49, "bonded": "Al to 3 Al and 2 Sc; C to 1 Al; Al to a spectator's C (×2)"}}, "at_the_top": {"bonds_to_the_slab_Å": {"Al1–Al(s)": [2.65, 2.66, 2.81], "Al1–Sc(s)": [2.87, 3.12], "C2–Al(s)": [2.05]}, "own_bonds_Å": {"Al1–C2": 2.55, "C2–H3": 1.11, "C2–H4": 1.11, "C2–H5": 1.1}, "bader_charge_e": "not given, as its basins were doubtful", "work_function_eV": {"the_layer_alone": 4.11, "with_it": 3.95}, "wavenumbers_cm-1": "90i 113 184 217 289 297 418 482 623 1189 1375 1387 2865 2898 3004", "to_the_nearest_spectators_Å": ["Al1–C(l) 2.02", "Al1–C(l) 2.06", "Al1–C(l) 4.03"], "structure_Å": "Al1 0.00 0.00 0.49; C2 0.89 1.92 1.91; H3 1.26 0.97 2.35; H4 1.63 2.65 2.31; H5 -0.08 2.15 2.37; Sc(s) -2.34 0.57 -1.07; Sc(s) 2.39 0.39 -1.48; Al(s) -0.02 -0.75 -2.05; Al(s) -1.08 -2.31 -0.26; Al(s) 1.14 2.51 -0.04; C(l) 0.85 -1.61 -0.40; C(l) 0.06 1.12 -1.24; C(l) 2.96 2.43 -0.77"}}, "notes": ["Where a top lies below the reactants or the products, the barrier is only the rise to the higher of those."], "doubts": ["Some of these results are doubtful; see the notes after them."], "notes_on_the_results": {"doubts": ["Al(CH3)*, with the layer, moves an atom of the slab by about 1.12 Å, so it doesn't simply lie on the face as that was cut.", "Al*, with the layer, moves an atom of the slab by about 1.21 Å, so it doesn't simply lie on the face as that was cut.", "CH3*, with the layer, moves an atom of the slab by about 1.78 Å, so it doesn't simply lie on the face as that was cut.", "In rev-vdW-DF2 1 of 5 starts of CH3* didn't stay as they were. The lowest of those moved an atom of the surface by 2.4 Å, 0.26 eV above the given state.", "The top, with the layer, moves an atom of the slab by about 1.55 Å, so it doesn't simply lie on the face as that was cut.", "The clean face's top has a second imaginary mode, of 85i cm⁻¹, so a lower structure may lie near."]}, "run_times": ["a search for a fragment's layers with the learned potential PET-MAD (80 atoms): 2,772 s on 16 vCPUs (AMD EPYC).", "anneals by molecular dynamics, and relaxations with a learned potential, and not DFT (75 atoms): 147 s on one shared H100.", "relaxations with a learned potential, and not DFT (75 atoms): 3 s on one shared H100.", "rev-vdW-DF2 relaxation of a slab in our DFT code, 5 runs (75 atoms): 30 to 95 s each on 16 vCPUs (AMD EPYC, Intel Xeon).", "rev-vdW-DF2 single point on a slab in our DFT code, with a search for lower electronic states, 4 runs (75 to 80 atoms): 15 to 627 s each on 16 vCPUs (AMD EPYC, Intel Xeon).", "a search for a fragment's poses with the learned potential PET-MAD (69 atoms): 233 s on 16 vCPUs (AMD EPYC).", "a search for a step's saddles with the learned potential PET-MAD, 3 runs (69 to 80 atoms): 536 to 2,489 s each on 16 vCPUs (AMD EPYC, Intel Xeon).", "a search for a fragment's poses among spectators with the learned potential PET-MAD (80 atoms): 252 s on 16 vCPUs (AMD EPYC).", "rev-vdW-DF2 search for a saddle and its ends in our DFT code, with the learned potential PET-MAD choosing the steps, 3 runs (80 atoms): 294 to 623 s each on 16 vCPUs (AMD EPYC, Intel Xeon).", "r²SCAN+rVV10 single point on a slab in our DFT code, with a search for lower electronic states, 2 runs (75 to 80 atoms): 157 to 164 s each on 16 vCPUs (AMD EPYC, Intel Xeon).", "optB88-vdW single point on a slab in our DFT code, with a search for lower electronic states, 2 runs (75 to 80 atoms): 41 to 44 s each on 16 vCPUs (AMD EPYC, Intel Xeon).", "RPBE single point on a slab in our DFT code, with a search for lower electronic states, 2 runs (75 to 80 atoms): 24 to 51 s each on 16 vCPUs (AMD EPYC, Intel Xeon).", "rev-vdW-DF2 force constants of an adsorbate by finite differences in our DFT code (80 atoms): 408 s on 16 vCPUs (AMD EPYC)."]}